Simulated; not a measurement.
{"formula": "Ca2RuPt3Ge4", "space_group": "P-4m2", "property": "orbital make-up of the electronic states", "method": {"name": "r²SCAN, with Löwdin's projections of the states", "program": "our DFT code", "known_error": "In our tests on 61 crystals, our DFT code and VASP agreed within 0.05 eV on a centre and 1 point on a share nine times in ten, but another choice of orbitals often changes a share by 10 to 60% of itself, and typically moves a centre by 0.1 eV, or by 0.3 for an early metal's d and 0.7 for a metal's p."}, "notes": ["Our DFT code projects the states on free atoms' orbitals, made orthogonal by Löwdin's method, and our own script averages over energy, so counts and shares are approximate.", "A shell's centre is the mean energy of the middle 80% of its filled states, over all its element's atoms, and its marks are the means around their 10% and 90% points. Its count includes its share of the bonds, so a formally empty shell has one too.", "Energies are from the Fermi level, and states are counted down to −12 eV, or −17 for Ge 4s and Ge 4p. A shell may have gaps between its marks, so its centre is a mean and needn't be a level. Weight in a distant band can pull a mark far out, and the centre too.", "Densities of states are of both spins, and are converged to about 5%, except beside narrow peaks and in dips. Those at the Fermi level are averaged over about 0.1 eV, so beside a steep edge they take in its tail.", "The rest of the states lies in shells that aren't named, such as most elements' outer s, or in no orbital, as between the atoms. Most metals' empty p shells aren't projected on, so their neighbours' counts and shares take in part of that weight.", "The empty d shell of Ca is projected on for the shares, and not for the counts.", "The d shell of Ca is wide enough to take in part of the neighbours' states, so its weight at the Fermi level can be too high.", "These states are calculated without spin–orbit coupling, which would split Pt 5d."], "values": {"filled_shells": {"Ru 4d": {"electrons_per_atom": 7.6, "centre_eV": -2.23, "lower_mark_eV": -4.9, "upper_mark_eV": -0.9}, "Pt 5d": {"electrons_per_atom": 9.0, "centre_eV": -4.06, "lower_mark_eV": -5.9, "upper_mark_eV": -2.0}, "Ge 4s": {"electrons_per_atom": 1.5, "centre_eV": -9.21, "lower_mark_eV": -11.3, "upper_mark_eV": -2.7}, "Ge 4p": {"electrons_per_atom": 3.0, "centre_eV": -3.88, "lower_mark_eV": -6.8, "upper_mark_eV": -0.7}}, "states_at_the_fermi_level_per_eV_per_atom": 0.38, "mean_states_per_eV_per_atom_in_ranges_from_the_fermi_level": {"−1.5 to 0 eV": 0.52, "−0.3 to 0 eV": 0.37, "0 to 0.3 eV": 0.34, "0 to 1.5 eV": 0.43}, "shares_at_the_fermi_level_percent": {"Ge 4p": 35, "Pt 5d": 18, "Ca 3d": 17, "Ru 4d": 15, "Ge 4s": 6, "the rest": 9}, "states_at_the_fermi_level_per_eV_per_atom_of_its_element": {"Ca 3d": 0.33, "Ru 4d": 0.58, "Pt 5d": 0.23, "Ge 4s": 0.056, "Ge 4p": 0.34}}, "structure": {"cell": {"a": 4.215, "c": 10.36}, "sites": [["Ca", "2g", 0, 0.5, 0.2508], ["Ru", "1a", 0, 0, 0], ["Pt", "1b", 0.5, 0.5, 0], ["Pt", "2g", 0, 0.5, 0.632], ["Ge", "1c", 0.5, 0.5, 0.5], ["Ge", "1d", 0, 0, 0.5], ["Ge", "2g", 0, 0.5, 0.8728]], "relaxed_in": "r²SCAN", "starting_structure": "a calculated one from the Alexandria database"}, "ground_state": {"method": "r²SCAN", "program": "our DFT code", "energy_above_hull_meV_per_atom": 0, "magnetic_order": "none"}, "notes_on_the_results": {"notes": ["Within 1.5 eV of the Fermi level the density of states, per eV and atom and averaged over about 0.1 eV, is highest (0.78) at −1.25 eV. Within 1.5 eV of the Fermi level it is lowest (0.30) at +0.30 eV."]}, "run_times": {"this_property": ["Our DFT code, r²SCAN single point with density of states, 2 runs (10 atoms, 324 k-points, 1,792-point k-mesh for the density of states): 24 to 34 s each on 16 vCPUs (AMD EPYC).", "Of these, the runs added for the analysis of the shells (methods run: r²SCAN) used 9.1 vCPU-minutes.", "Of these, the runs added for the analysis of the Fermi level (methods run: r²SCAN) used 6.4 vCPU-minutes.", "A calculation may also rest on runs that weren't added for it."]}}